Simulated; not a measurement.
{"formula": "RbPrNb2O7", "space_group": "Imma", "property": "effective masses", "method": {"name": "r²SCAN without spin–orbit coupling or phonons, as the bare bands' conductivity masses, averaged over each edge's carriers at 300 K", "program": "Our DFT code and BoltzTraP2 26.3.1"}, "notes": ["A carrier's mass is the harmonic mean over directions.", "The distance to the next band is the least at one k-point, among the states within 0.1 eV of the edge.", "Real 4f levels, which are left out, can lie within the gap, and then take the place of a band edge.", "Values are capped at 50 mₑ. A heavier mass is only rough, and the interpolation's noise can make it far too light.", "Coordinates of k are in the reciprocal axes of the conventional cell.", "The remaining notes are on the crystal's structure and ground state.", "Pr is calculated as trivalent, with its 4f electrons held in the core, so their moment and levels are left out. Its PAW file is pslibrary's, regenerated with an added f projector that was set by agreement with VASP.", "Pr's filled 4f level can really lie above the anions' bands, and narrow the gap greatly.", "The gap in r²SCAN is usually too narrow, unless a real 4f level lies inside it."], "caution": "Some of these results are doubtful; see the notes after them.", "values": {"electron_mass_mₑ": 0.63, "electron_masses_by_direction_mₑ": {"along a": 0.38, "along c": 0.46, "along b": "over 50"}, "electron_density_of_states_mass_mₑ": 1.5, "effective_density_of_conduction_states_at_300_K_per_cm3": 4.6e+19, "conduction_bottom_at": "Γ", "distance_to_the_next_conduction_band_eV": 0.03, "hole_mass_mₑ": 6.4, "hole_masses_by_direction_mₑ": {"along a": 3.7, "along c": 7.6, "along b": 15}, "hole_density_of_states_mass_mₑ": 14, "effective_density_of_valence_states_at_300_K_per_cm3": 1.2e+21, "valence_top_at": "near k = (0.26, 0.5, 0.5)", "distance_to_the_next_valence_band_eV": 0.0}, "structure": {"cell": {"a": 5.463, "b": 22.111, "c": 5.523}, "sites": [["Rb", "4a", 0, 0, 0], ["Pr", "4e", 0, 0.25, 0.0108], ["Nb", "8h", 0, 0.1475, 0.5045], ["O", "4e", 0, 0.25, 0.4362], ["O", "8g", 0.25, 0.1556, 0.25], ["O", "8g", 0.25, 0.6766, 0.25], ["O", "8h", 0, 0.0685, 0.5545]], "relaxed_in": "r²SCAN", "starting_structure": "a calculated one from the Materials Project"}, "ground_state": {"method": "r²SCAN", "program": "our DFT code", "energy_above_hull_meV_per_atom": 25, "magnetic_order_without_4f_moments": "none"}, "notes_on_the_results": {"notes": ["Electrons, whose edge lies at Γ: 0.38 mₑ along a, 0.46 along c and 1500 along b, with a harmonic mean of 0.63. Their density-of-states mass, with all bands and valleys, is 1.50 mₑ. At the edge's own wavevector, the next band lies 0.04 eV higher. Among the states within 0.1 eV of the edge, that vertical distance falls to about 0.03 eV."], "on_the_method": {"known_error": "We have no test on bands as narrow as its holes', whose masses depend strongly on the functional, and whose real carriers often hop as small polarons."}}, "run_times": {"this_property": ["Our DFT code, r²SCAN single point with band energies, 6 runs (22 atoms, 25 k-points): from 10 s (bands at 40 k-points) to 48 s (bands at 320 k-points) on 16 vCPUs (AMD EPYC), summing to 2.5 min.", "Our DFT code, r²SCAN single point with band energies (22 atoms, 25 k-points, bands at 2 k-points): 14 s on 4 vCPUs (AMD EPYC).", "BoltzTraP2, band interpolation and Boltzmann transport (22 atoms, 10 bands, 740 irreducible k-points): 24 s on 4 vCPUs (Intel Xeon).", "Together these used 43 vCPU-minutes."]}}